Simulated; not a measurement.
{"formula": "La2Y3N4", "space_group": "C2/m", "property": "electric field gradients and quadrupole couplings", "method": {"name": "r²SCAN", "program": "dft", "known_error": "In our tests on 74 crystals, none a known magnet or with a U, 83 quadrupole couplings lay typically 10% from the measured ones, but small ones can be far off, and in four salts with nearly degenerate d orbitals Fe's Mössbauer splittings were mostly 1.6 to 3 times too large."}, "notes": ["The gradients are for atoms at rest. Vzz is the tensor's principal value of largest size. A coupling is the size of eQVzz/h, for the isotope's tabulated quadrupole moment Q (Stone, IAEA, INDC(NDS)-0833, 2021). A site's number counts its element's sites in the structure's order.", "The gradients are those of the magnetic state, whose order, uneven filling of the orbitals or slight distortion can give a site a gradient or an asymmetry that the structure's symmetry forbids. Where it makes a site's atoms differ, the largest is given. An NQR line leaves out the hyperfine field of that order, which would split it."], "caution": "Some of these results are doubtful; see the notes after them.", "structure": {"cell": {"a": 11.658, "b": 3.494, "c": 8.834, "beta": 116.16}, "sites": [["La", "4i", 0.4017, 0, 0.6099], ["Y", "2a", 0, 0, 0], ["Y", "4i", 0.2161, 0, 0.8249], ["N", "4i", 0.1886, 0, 0.2814], ["N", "4i", 0.3919, 0, 0.0891]], "relaxed_in": "r²SCAN", "starting_structure": "a calculated one from the Alexandria database"}, "values": {"sites": {"La": {"Vzz_1e21_V_per_m2": -12.1, "asymmetry": 0.23, "isotope": "139La", "quadrupole_coupling_size_MHz": 60.3, "highest_NQR_line_MHz": 12.8}, "Y1": {"Vzz_1e21_V_per_m2": 1.99, "asymmetry": 0.38}, "Y2": {"Vzz_1e21_V_per_m2": 5.98, "asymmetry": 0.11}, "N1": {"Vzz_1e21_V_per_m2": 1.6, "asymmetry": 0.13, "Vzz_axis": "towards a neighbouring Y", "isotope": "14N", "quadrupole_coupling_size_MHz": 0.79, "highest_NQR_line_MHz": 0.618}, "N2": {"Vzz_1e21_V_per_m2": 0.28, "asymmetry": 0.42, "Vzz_axis": "along c", "isotope": "14N", "quadrupole_coupling_size_MHz": 0.14, "highest_NQR_line_MHz": 0.12}}}, "ground_state": {"method": "r²SCAN", "program": "dft", "energy_above_hull_meV_per_atom": 92, "magnetic_order": "antiferromagnetic"}, "notes_on_the_results": {"notes": ["By Löwdin's projections, N1's p orbital along the axis of Vzz holds 1.37 electrons, and the two across it 1.39 each on average; N2's p orbital along the axis of Vzz holds 1.40 electrons, and the two across it 1.42 each on average. These counts move charge from anions to cations, so they compare only between sites with like neighbours, and to about 0.03 electron. In our tests an imbalance of under 0.2 electron followed the gradient poorly.", "At La, Y1 and Y2, a coarser mesh of k-points may change the gradient by up to a quarter, or by 0.04 × 10²¹ V/m² where it is small.", "The remaining notes are on the crystal's structure and ground state.", "Each spin is spread over several atoms or lies between them. The spin density's absolute value adds up to 1.72 μB per formula unit, and the moments within atomic spheres, without their signs, to 0.38. The state that counts as parallel spins has a net moment of 1.67 μB per formula unit. DFT often gives a metal weak moments that the real one lacks, so this one's may not be real."]}, "run_times": {"this_property": ["r²SCAN single point with electric field gradients (18 atoms, 750 k-points, spin-polarised): 4.3 min on 16 vCPUs (Intel Xeon).", "r²SCAN single point with electric field gradients (18 atoms, 300 k-points, spin-polarised): 5.2 min on 4 vCPUs (Intel Xeon).", "r²SCAN single point (18 atoms, 300 k-points, spin-polarised): 7.3 min on 4 vCPUs (Intel Xeon).", "Together these used 2.0 vCPU-hours."]}}